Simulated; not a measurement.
{"formula": "MnFe2O4", "space_group": "Fd-3m", "property": "the electronic and static permittivities, Born charges and optical vibrations at Γ", "method": {"name": "a repeat of the dielectric response, starting from the crystal as relaxed in r²SCAN+U (U = 1.7 eV on Mn and 2.5 eV on Fe)", "program": "VASP 6.6.1", "the_first_calculation_was_run_in": "r²SCAN+U, with HSE06's ε∞", "as_run": ["The repeat took the electronic permittivity from our DFT code, so it doesn't test that."], "by_quantity": ["static permittivity: r²SCAN+U, with HSE06's ε∞; with our DFT code's ε∞"], "the_first_calculation_in_general": "Perturbation theory gives the electronic permittivity and, except in most magnets, the Born charges. Where it can't take the ground state's functional, another stands in. Harmonic vibrations give the ions' part. Against measurements, r²SCAN's electronic permittivity was typically 5% off (HSE06's 2%), at worst 31% high or 66% low, and the top frequency 3%. Across 120 crystals, r²SCAN's static permittivity was typically 4% off below 20, and 21% above. Our DFT code gives the electrons' response and force constants. A repeat uses VASP. Our own scripts take slopes where runs give only forces or Berry phases, impose symmetry and sum rules, find the modes, and apply Gonze and Lee's formulas.", "caveats": ["It is calculated as a normal spinel, with all the Mn on the tetrahedral sites. Real samples are partly inverted."]}, "notes": ["The repeat took the electronic permittivity from our DFT code, so it doesn't test that."], "structure": {"origin_choice": 2, "cell": {"a": 8.532}, "sites": [["Mn", "8a", 0.125, 0.125, 0.125], ["Fe", "16d", 0.5, 0.5, 0.5], ["O", "32e", 0.2613, 0.2613, 0.2613]], "relaxed_in": "r²SCAN+U (U = 1.7 eV on Mn and 2.5 eV on Fe)", "starting_structure": "a measured one from the Crystallography Open Database"}, "values": {"static_permittivity": "15.9 (with our DFT code's ε∞)", "lowest_optical_vibration_at_Γ_in_cm⁻¹": 134, "highest_vibration_at_Γ_without_the_longitudinal_shift_in_cm⁻¹": 630, "highest_vibration_at_Γ_with_the_longitudinal_shift_in_cm⁻¹": 630}, "notes_on_the_results": {"notes": ["VASP calculated the Born charges from Berry phases, and the vibrations at Γ from displacements, in r²SCAN+U, for the crystal as our DFT code relaxed it, in its magnetic order.", "Born charges in e, as means over directions: Mn +2.19, Fe +3.49 (principal values +2.80, +2.80 and +4.88), O −2.30.", "Optical vibrations at Γ, without the longitudinal shift, in cm⁻¹: 134 (×3), 180* (×3), 192 (×3), 216 (×2), 309* (×3), 316 (×3), 347 (×2), 355 (×3), 360* (×3), 413, 462 (×3), 471 (×2), 528* (×3), 563 (×3), 616, 630. Those marked * are infrared-active. The lowest one's kinetic energy is 92% Fe, and the highest one's 100% O. With our DFT code's electronic permittivity, the highest frequency with the field of a long polar wave is 630 cm⁻¹.", "With our DFT code's electronic part, whose mean is 5.33, VASP's charges and vibrations give a static permittivity of 15.9. The polar vibrations' mean frequency, weighted by what each adds and taken over inverse squares, is 323 cm⁻¹."]}, "run_times": {"this_calculation": ["VASP, r²SCAN+U forces in one displaced cell for Γ phonons, 4 runs (14 atoms, 5×5×5 k-mesh, spin-polarised): 4.1 to 7.7 min each on 16 vCPUs, summing to 24 min.", "VASP, r²SCAN+U single point with Berry-phase polarisation, 5 runs (14 atoms, 6×6×6 k-mesh, spin-polarised): 4.4 to 15 min each on 16 vCPUs, summing to 56 min.", "Together these used 21 vCPU-hours."]}}